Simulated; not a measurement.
{"formula": "Ba8Au2Sb", "space_group": "Cm", "property": "electric field gradients and quadrupole couplings", "method": {"name": "r²SCAN", "program": "dft", "known_error": "In our tests on 74 crystals, none a known magnet or with a U, 83 quadrupole couplings lay typically 10% from the measured ones, but small ones can be far off, and in four salts with nearly degenerate d orbitals Fe's Mössbauer splittings were mostly 1.6 to 3 times too large."}, "notes": ["The gradients are for atoms at rest. Vzz is the tensor's principal value of largest size. A coupling is the size of eQVzz/h, for the isotope's tabulated quadrupole moment Q (Stone, IAEA, INDC(NDS)-0833, 2021). A site's number counts its element's sites in the structure's order. The gradients are calculated with harder PAW data than usual, which can change the gradients at elements other than Au by about a tenth.", "Spin–orbit coupling is left out, which can move the gradients at and beside Au and Sb. In our tests it moved some heavy elements' by next to nothing, and Bi's in Bi₂Se₃ by over half.", "The gradients are those of the magnetic state, whose order, uneven filling of the orbitals or slight distortion can give a site a gradient or an asymmetry that the structure's symmetry forbids. Where it makes a site's atoms differ, the largest is given. An NQR line leaves out the hyperfine field of that order, which would split it.", "The remaining notes are on the crystal's structure and ground state.", "r²SCAN can give a metal moments that are too large, or that the real one lacks, and can choose the wrong order."], "caution": "Some of these results are doubtful; see the notes after them.", "values": {"sites": {"Ba1": {"Vzz_1e21_V_per_m2": 3.18, "asymmetry": 0.19, "isotope": "137Ba", "quadrupole_coupling_size_MHz": 18.1, "highest_NQR_line_MHz": 9.13}, "Ba2": {"Vzz_1e21_V_per_m2": 5.29, "asymmetry": 0.12, "isotope": "137Ba", "quadrupole_coupling_size_MHz": 30.2, "highest_NQR_line_MHz": 15.1}, "Ba3": {"Vzz_1e21_V_per_m2": -10.7, "asymmetry": 0.22, "isotope": "137Ba", "quadrupole_coupling_size_MHz": 61.2, "highest_NQR_line_MHz": 30.8}, "Ba4": {"Vzz_1e21_V_per_m2": 6.57, "asymmetry": 0.6, "isotope": "137Ba", "quadrupole_coupling_size_MHz": 37.5, "highest_NQR_line_MHz": 19.9}, "Ba5": {"Vzz_1e21_V_per_m2": -9.03, "asymmetry": 0.56, "isotope": "137Ba", "quadrupole_coupling_size_MHz": 51.6, "highest_NQR_line_MHz": 27.1}, "Sb": {"Vzz_1e21_V_per_m2": 5.48, "asymmetry": 0.02, "isotope": "121Sb", "quadrupole_coupling_size_MHz": 71.9, "highest_NQR_line_MHz": 21.6}}}, "structure": {"cell": {"a": 10.04, "b": 14.279, "c": 7.894, "beta": 107.76}, "sites": [["Ba", "2a", 0, 0, 0], ["Ba", "2a", 0.2778, 0, 0.5835], ["Ba", "4b", 0.1255, 0.2985, 0.7473], ["Ba", "4b", 0.3342, 0.3655, 0.3795], ["Ba", "4b", 0.4193, 0.1446, 0.1463], ["Au", "4b", 0.1354, 0.1807, 0.3079], ["Sb", "2a", 0.6455, 0, 0.0014]], "relaxed_in": "r²SCAN", "starting_structure": "a calculated one from the Alexandria database"}, "ground_state": {"method": "r²SCAN", "program": "dft", "energy_above_hull_meV_per_atom": 94, "magnetic_order": "ferromagnetic", "kind_of_order_is_decided_in_this_method": false}, "notes_on_the_results": {"notes": ["At Ba1, Ba2, Ba3, Ba4, Ba5 and Sb, a coarser mesh of k-points may change the gradient by up to a quarter, or by 0.04 × 10²¹ V/m² where it is small.", "The remaining notes are on the crystal's structure and ground state.", "The magnetic order is undecided, since the lowest states are too close to rank with confidence."]}, "run_times": {"this_property": ["r²SCAN single point with electric field gradients, 2 runs (11 atoms, spin-polarised, 800 eV cutoff): 20 min (200 k-points) and 53 min (384 k-points) on 32 vCPUs (Intel Xeon).", "r²SCAN single point with electric field gradients, with its SCF unconverged (11 atoms, 200 k-points, spin-polarised, 800 eV cutoff): 18 min on 16 vCPUs (Intel Xeon).", "r²SCAN single point (11 atoms, 200 k-points, spin-polarised): 21 min on 16 vCPUs (Intel Xeon).", "Together these used 49 vCPU-hours."]}}